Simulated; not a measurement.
{"property": "adsorption energy", "adsorbate": "MgCp2", "adsorbate_name": "bis(cyclopentadienyl)magnesium", "adsorbate_formula": "C10H10Mg", "surface": "a free monolayer of h-BN", "series": ["Adsorption of the compounds MCp2 on a free monolayer of h-BN, changing the central atom M", "Adsorption of MgCp2 on layered materials, changing the material"], "definition": "The energy of the slab with one adsorbate, less those of the relaxed clean slab and the free adsorbate, so that a negative one means binding. It has no zero-point, thermal or spin–orbit term.", "method": "Plane-wave PAW DFT, with a dipole correction and Gaussian smearing of 0.01 eV, extrapolated to none. r²SCAN+rVV10 relaxed the slabs at a cutoff of 570 eV with the Γ point. rev-vdW-DF2, RPBE-D3, HSE06-D3 and ωB97M-V are self-consistent single points on those structures, at 510 eV (570 for ωB97M-V). D3 is the dftd3 library's, with zero damping for RPBE and Becke–Johnson damping for HSE06. The free adsorbate is in a box, at Γ, relaxed from a conformer that the learned potential OrbMol chose. The DFT code's cutoffs are the middle of a smooth edge, and its single points have its search for lower electronic states. The slab's runs have no spin, and that with the adsorbate was tested for a magnetic state.", "slab": "The sheet has the bulk crystal's lattice, and one atom is held so that it can't drift. Its cell has 25 B and 25 N, and one adsorbate on one side, which is 0.74 per nm².", "search": "The learned potential PET-MAD with D3 and another learned potential proposed poses from 240 starts and 48 further moves. DFT took a few steps in 14 trials, and went on to relax 4. The search was for the whole molecule, and didn't look for its reactions, whose products may lie much lower. A further search with PET-MAD, from 80 more starts, let the molecule's ligands slip on its metal, and DFT's trials include its best whole poses. Starts were put in contact, so a barrier may lie between the gas and a structure here.", "known_errors": "Against 9 measured energies of hydrocarbons, N₂ and CO on graphite or graphene, r²SCAN+rVV10 passed our check. It missed them by 0.01 eV on average (3% of their mean), and changes between like cases by 0.02 eV (7%). The other methods' errors in the energies were 6% in rev-vdW-DF2 and 6% in RPBE-D3. None of those adsorbates had Mg, so this case counts as unchecked. In 76 adsorptions of molecules on silicon and, less often, its oxide and nitride, mostly weak ones, the mean differences from our values corrected to CCSD(T) were 8% (0.05 eV) for r²SCAN+rVV10, 10% for rev-vdW-DF2, 12% for ωB97M-V, 15% for RPBE-D3 and 17% for HSE06-D3. In 70 random cases, two searches that were at least as thorough as this one differed by over 0.05 eV in five (by up to 1.2 eV, or about 50%), and in a sixth only one of them found a minimum with the molecule whole. So a lower structure is missed in a few per cent or more. In 25 cases, 1.3 to 2 times the area moved the energy by 0.02 eV on average (1%), and 0.19 at most. In 27 cases on nine crystalline faces, a slab half as thick again moved it by 0.01 eV on average (1%) and 0.08 at most, but on rutile TiO₂(110) the thickness moved it by up to 0.3 eV (12%).", "adsorption_energy_eV": {"r²SCAN+rVV10": -0.44, "rev-vdW-DF2": -0.41, "RPBE-D3": -0.35, "HSE06-D3": -0.44, "ωB97M-V": -0.53}, "agreement": "The 5 functionals agree on the sign. They span 0.18 eV, or 41% of r²SCAN+rVV10's value.", "in_r²SCAN+rVV10": {"geometry": {"about": "A bond here is a distance within 0.4 Å of the sum of two covalent radii, or 0.3 Å with H.", "binding": "No atom of it is within bonding distance of the surface, and it has no ordinary hydrogen bond.", "pair_that_comes_nearest_to_a_bond_ang": {"adsorbate C to surface B": 3.21}, "height_of_its_lowest_C_over_the_outermost_B_and_N_ang": 3.16, "largest_move_in_the_slab_but_for_H_ang": {"N": 0.03}, "shortest_distance_to_its_periodic_images_ang": 8.17}, "parts_of_the_energy_eV": {"straining_the_slab": 0.01, "straining_the_adsorbate": 0.0, "joining_the_two_in_those_shapes": -0.45}, "rVV10's_term_within_the_whole_eV": -0.29, "bader_charges_e": {"net_on_the_adsorbate's_atoms": 0.02}, "dipole_of_the_free_adsorbate_debye": 0.0, "shift_of_the_vacuum_level_on_adsorption_eV": -0.07, "structure": {"about": "In Å, from the slab's nearest atom, with z along the outward normal.", "cell_ang": [[12.503, 0.0, 0.0], [-6.251, 10.828, 0.0], [0.0, 0.0, 21.0]], "adsorbate": ["Mg 2.38 1.35 5.20", "C 1.58 2.26 3.22", "C 1.34 0.86 3.18", "C 2.59 0.20 3.19", "C 3.61 1.18 3.24", "C 2.99 2.46 3.25", "H 0.83 3.04 3.21", "H 0.37 0.39 3.14", "H 2.74 -0.87 3.15", "H 4.67 0.99 3.24", "H 3.50 3.41 3.27", "C 2.01 0.14 7.15", "C 3.34 0.64 7.19", "C 3.28 2.06 7.22", "C 1.91 2.44 7.20", "C 1.13 1.25 7.16", "H 1.73 -0.90 7.13", "H 4.24 0.05 7.21", "H 4.12 2.73 7.27", "H 1.53 3.45 7.22", "H 0.05 1.20 7.14"], "nearest_atoms_of_the_slab": ["B 0.00 0.00 0.00", "B 2.50 0.00 -0.01", "B 1.25 2.16 -0.01", "N 3.75 3.61 0.00", "N 5.00 1.44 0.00", "N 1.25 3.61 0.00", "N 3.75 -0.72 0.00", "N 0.00 1.44 -0.01", "B 3.75 2.16 0.00", "B 5.00 0.00 0.01", "N 1.25 -0.72 -0.01", "N 2.50 1.44 -0.03", "B 2.50 4.33 0.01", "B 0.00 4.33 0.02", "B 3.75 -2.17 0.02", "N -1.25 -0.72 0.03", "B 5.00 4.33 0.02", "B 1.25 -2.17 0.01", "N 2.50 -2.89 0.03", "B 6.25 2.16 0.02", "N -1.25 3.61 0.03"]}}, "orbital_levels_from_the_vacuum_eV": {"about": "A thin slab's edges differ from a thick crystal's, and may be those of either face. An empty level within 1.2 eV of the vacuum is left out.", "r²SCAN+rVV10": {"clean_slab_over_the_whole_zone": {"highest_filled": -6.03}, "free_adsorbate": {"highest_filled": -5.53}, "clean_slab_on_the_mesh": {"highest_filled": -6.44}, "with_the_adsorbate_on_the_mesh": {"highest_filled": -5.73, "shares_of_those_on_the_adsorbate": [0.98]}}, "HSE06": {"clean_slab_over_the_whole_zone": {"highest_filled": -6.57}, "free_adsorbate": {"highest_filled": -5.96}, "clean_slab_on_the_mesh": {"highest_filled": -7.0}, "with_the_adsorbate_on_the_mesh": {"highest_filled": -6.14, "shares_of_those_on_the_adsorbate": [0.98]}}}, "runs_below": "They are those on the slab with its adsorbate, and any that ran out of memory. The references' had like inputs, and are left out with their warnings. The first steps were stopped after six on purpose, which the DFT code can call a failure.", "run_times": ["relaxations with a learned potential, and not DFT (71 atoms): 33 s on one shared H100.", "search for poses with the learned potential PET-MAD-S 1.6.0 and D3, 2 runs (71 atoms): 956 to 1,177 s each on 16 vCPUs (AMD EPYC).", "r²SCAN+rVV10 first steps from several poses in the DFT code, 4 runs (71 atoms): 157 to 176 s each on 8 vCPUs (AMD EPYC, Intel Xeon).", "r²SCAN+rVV10 relaxation, 2 runs (71 atoms): 18 to 132 s each on 8 vCPUs (AMD EPYC, Intel Xeon).", "r²SCAN+rVV10 single point, 2 runs (71 atoms): 48 to 85 s each on 8 vCPUs (AMD EPYC).", "rev-vdW-DF2 and RPBE single points (71 atoms): 37 s on 8 vCPUs (Intel Xeon).", "HSE06 single point (71 atoms): 172 s on 8 vCPUs (AMD EPYC).", "ωB97M-V single point (71 atoms): 309 s on 8 vCPUs (AMD EPYC)."]}